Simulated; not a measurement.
{"molecule": "GeCl3(OPh)", "what": "The cross section and rate for the ionisation of trichloro(phenoxy)germane by electrons, with its polarisability, in the gas", "formula": "C6H5Cl3GeO", "ligands": {"OPh": "phenoxo"}, "about": "Each species is calculated as one molecule in vacuum, in its lowest form found. Molecules are chosen to fill series, and some have never been made.", "series": ["The ions of MCl3(OPh), in the gas", "The ions of GeCl3X, in the gas"], "method": {"structure": "The lowest form found of the neutral, a singlet, from starts that the learned potential OrbMol-v2 proposed. It was relaxed in ωB97X-D3(BJ), in PySCF.", "cross_section": "The binary-encounter-Bethe (BEB) model of Kim and Rudd (Phys. Rev. A 50, 3954), a formula with no fitted constant, on the binding and kinetic energies of Hartree–Fock orbitals from PySCF 2.15.1. Those are in def2-TZVP. The level with the largest share (98%) of the orbital that ωB97X-D3(BJ)'s ion lacks is moved to ωB97M-V's vertical ionisation energy, as is any that lies above that, and the others keep Hartree–Fock's energies, which are often too deep. The rates depend strongly on those levels, so they're rougher than the peak. It's the total over all the ions that a collision gives, but leaves out excitation followed by autoionisation. Orbitals of like energies are listed together. Atoms beyond Ne have that basis uncontracted, and SBKJC core potentials, after Huo and Kim (Chem. Phys. Lett. 319, 576). Ionisation from those cores is left out.", "on_G₀W₀'s_levels": "The same sum, on ωB97X-D3(BJ)'s orbitals in that basis, with their binding energies from PySCF's G₀W₀ (density-fitted, by analytic continuation), and with no level moved. Each estimates a band of the photoelectron spectrum, without spin–orbit coupling, though beyond about 20 eV a real band often breaks up into satellites. Levels that DFT puts deeper than 40 eV only keep DFT's energies, and are marked so. A level's make-up is Löwdin's, in the free atoms' orbitals.", "dipole_and_polarisability": "ωB97M-V without its VV10 term, in PySCF, with all electrons in x2c-TZVPPall and diffuse functions. The polarisability is the electronic part alone, from the dipole in small static fields."}, "checks_against_measurements": ["On 13 measured peak cross sections of main-group molecules (etchants, CO2 and halides of Si, Ga, Ge and Sn), BEB on Hartree–Fock's levels is off by a mean of 1.54 Å² (20.6%), and it misses the limits that were set beforehand (20% in values, 50% in their differences, and 85% of those with the right sign). Its mean signed error is -9.8%, and its largest is 3.71 Å². Its differences between related molecules are 38% off, and 10 of the 11 that are clearly not zero have the right sign. On those 13, BEB on G₀W₀'s levels is off by 22.7%, and misses the limits too. On 7 more (alcohols, oxides of nitrogen and C2H2), which are too few to judge, the two are off by 12.5% and 20.6%, or 16.1% and 19.5% with a rough value for SiMe4.", "The rates, and the cross sections away from the peak, aren't checked.", "On 240 measured photoelectron bands up to 20 eV, of 50 small closed-shell molecules with no metal (matched in order), G₀W₀ is off by a mean of 0.24 eV (1.6%) and at most 1.0 eV, which passes the limit of 3% that was set beforehand. On 58 measured first bands of closed shells, many with heavy atoms, G₀W₀ is off by a mean of 0.15 eV (1.3%) and at most 0.5 eV, which passes the limit of 3% that was set beforehand. Radicals' aren't checked.", "On 16 measured polarisabilities (of hydrides, halides, three metallocenes and OsO4), ωB97M-V is off by a mean of 0.31 Å³ (3.6%), which passes the limit of 6% that was set beforehand, as do its trends. It had no case like this one, so this counts as unchecked."], "vertical_ionisation_energy_eV": {"ωB97M-V": 9.0, "PBE0-D3(BJ)": 8.94, "r²SCAN-D4": 8.88, "B2GP-PLYP-D3(BJ)": 9.06}, "Hartree–Fock_orbitals_[binding_eV,kinetic_eV,electrons]": [[9.2, 32.4, 2, "moved to the ionisation energy"], [9.5, 28.1, 2], [13.0, 24.7, 4], [13.0, 33.4, 2], [13.3, 35.2, 2], [13.5, 29.9, 2], [13.7, 25.8, 6], [14.4, 36.0, 2], [14.5, 41.7, 2], [15.2, 25.7, 2], [15.8, 29.2, 2], [16.3, 32.2, 2], [16.8, 35.6, 4], [18.1, 39.8, 4], [19.1, 28.7, 2], [20.6, 31.8, 2], [22.9, 40.7, 4], [27.8, 44.0, 4], [30.1, 14.7, 4], [31.1, 17.6, 2], [31.5, 36.6, 2], [37.9, 68.0, 2], [306.3, 435.9, 12], [560.6, 794.4, 2]], "BEB_cross_section_Å²": {"10 eV": 0.246, "12 eV": 0.92, "15 eV": 2.79, "20 eV": 7.91, "30 eV": 15.7, "50 eV": 22.6, "70 eV": 24.1, "100 eV": 23.6, "200 eV": 18.8, "500 eV": 11.0, "1000 eV": 6.67}, "its_peak": {"eV": 76, "Å²": 24.2}, "BEB_rate_coefficient_for_Maxwellian_electrons_m³_per_s": {"kT = 2 eV": {"value": 5.3e-16, "with_the_methods'_highest_and_lowest_ionisation_energies": [5.2e-16, 5.5e-16]}, "kT = 3 eV": {"value": 4.3e-15, "with_the_methods'_highest_and_lowest_ionisation_energies": [4.2e-15, 4.4e-15]}, "kT = 5 eV": {"value": 2.9e-14, "with_the_methods'_highest_and_lowest_ionisation_energies": [2.9e-14, 2.9e-14]}, "kT = 10 eV": {"value": 1.6e-13, "with_the_methods'_highest_and_lowest_ionisation_energies": [1.6e-13, 1.6e-13]}}, "on_G₀W₀'s_levels": {"G₀W₀_levels_[binding_eV,kinetic_eV,electrons,make-up]": [[9.1, 36.0, 2, "85% C 2p"], [9.5, 30.2, 2, "97% C 2p"], [11.5, 50.7, 2, "45% O 2p, 25% C 2p"], [12.2, 25.1, 4, "98% Cl 3p"], [12.5, 28.5, 4, "78% Cl 3p"], [12.7, 36.3, 2, "55% C 2p"], [12.8, 24.2, 2, "91% Cl 3p"], [12.8, 27.7, 2, "79% Cl 3p"], [13.0, 29.3, 2, "57% C 2p, 25% Cl 3p"], [13.0, 42.4, 2, "44% C 2p, 24% O 2p"], [14.2, 28.3, 2, "59% Cl 3p"], [14.6, 25.9, 2, "54% Cl 3p, 20% C 2p"], [14.8, 31.6, 2, "60% C 2p, 20% H 1s"], [15.2, 34.5, 2, "32% O 2p, 26% C 2p"], [15.2, 34.8, 2, "53% C 2p, 22% H 1s"], [15.9, 40.3, 2, "76% C 2p"], [16.4, 38.1, 2, "24% C 2p, 20% H 1s"], [17.4, 29.3, 2, "42% C 2p"], [18.6, 31.4, 2, "32% C 2p"], [20.1, 40.5, 4, "42% C 2p, 25% C 2s"], [23.7, 44.9, 4, "56% C 2s, 28% C 2p"], [25.4, 14.9, 4, "86% Cl 3s"], [26.5, 38.0, 2, "55% C 2s"], [26.6, 17.2, 2, "62% Cl 3s"], [31.9, 67.6, 2, "62% O 2s"], [280.2, 435.4, 12, "99% C 1s", "DFT's"], [524.1, 793.8, 2, "100% O 1s", "DFT's"]], "BEB_cross_section_Å²": {"10 eV": 0.208, "12 eV": 0.871, "15 eV": 3.74, "20 eV": 9.96, "30 eV": 18.9, "50 eV": 26.2, "70 eV": 27.7, "100 eV": 26.8, "200 eV": 21.1, "500 eV": 12.3, "1000 eV": 7.4}, "its_peak": {"eV": 72, "Å²": 27.7}, "BEB_rate_coefficient_for_Maxwellian_electrons_m³_per_s": {"kT = 2 eV": 6.3e-16, "kT = 3 eV": 5.3e-15, "kT = 5 eV": 3.5e-14, "kT = 10 eV": 1.9e-13}, "agreement": "Its first level, at 9.11 eV, is 1% above ωB97M-V's vertical ionisation energy. Its peak is 14% above that on Hartree–Fock's levels, and its rate at kT = 3 eV is 23% above theirs."}, "in_ωB97M-V": {"dipole_moment_D": 1.43, "mean_polarisability_Å³": 21.0}, "atoms_in_ωB97X-D3(BJ)_Å": "Ge 0.000 0.000 0.000; Cl 2.040 -0.500 -0.102; Cl -0.309 1.973 -0.691; Cl -0.695 -0.134 1.992; C -2.775 -0.291 -2.160; C -4.163 -0.245 -2.299; C -4.984 -0.970 -1.433; C -4.413 -1.746 -0.423; C -3.026 -1.800 -0.273; C -2.217 -1.070 -1.145; O -0.835 -1.150 -1.024; H -2.117 0.267 -2.830; H -4.604 0.363 -3.094; H -6.071 -0.930 -1.546; H -5.051 -2.318 0.257; H -2.562 -2.405 0.509", "run_times": ["ωB97X-D3(BJ) relaxations of a neutral species, with its vibrations, and its single points in four functionals and with spin–orbit coupling, and its ions at that structure, its Hartree–Fock orbitals and its dipole in small fields, in PySCF (16 atoms): 831 s on 16 vCPUs (AMD EPYC).", "ωB97X-D3(BJ) single points of a neutral and its cation, with the neutral's Hartree–Fock orbitals and G0W0 levels, in PySCF (16 atoms): 294 s on 16 vCPUs (AMD EPYC)."]}